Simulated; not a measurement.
{"formula": "Ag6TeO6", "space_group": "R-3", "property": "lattice thermal conductivity", "of": {"temperature_K": 600}, "method": {"name": "the phonons' Boltzmann equation with three-phonon, four-phonon and isotope scattering, and wave-like tunnelling between branches, on forces from r²SCAN", "program": "The DFT code, phono3py 4.13 and FourPhonon 1.3, with our own scripts for the force constants", "known_error": "In our tests near 300 K, some in PBEsol, crystals that were too anharmonic for this method or had imaginary modes came out at 0.3 to 4 times the measured value."}, "notes": ["The crystal is taken as perfectly ordered, and any mixing of its elements on one kind of site, as in a solid solution, would usually lower the conductivity, and greatly if their masses differ widely.", "Wavevectors q are in the reciprocal axes of the conventional cell.", "The values leave out spin–orbit coupling.", "The remaining notes are on the crystal's structure and ground state.", "r²SCAN puts Cu's and Ag's filled d levels too high, so such a compound's gap is typically 0.8 to 1.5 eV too narrow, and can close."], "caution": "Some of these results are doubtful; see the notes after them.", "structure": {"cell": {"a": 10.262, "c": 6.113}, "sites": [["Ag", "18f", 0.0878, 0.277, 0.6272], ["Te", "3a", 0, 0, 0], ["O", "18f", 0.0869, 0.1768, 0.1897]], "relaxed_in": "r²SCAN", "starting_structure": "a guess, made by putting other elements into another crystal's structure, and relaxing or resizing it with learned potentials"}, "values": {"conductivity_W_per_m_K": null}, "ground_state": {"method": "r²SCAN", "program": "dft", "energy_above_hull_meV_per_atom": 0, "magnetic_order": "none"}, "notes_on_the_results": {"notes": ["The conductivity isn't settled, since at 600 K the calculated widths of its phonons are on average 16.8% of their frequencies, counting none as over 100%, and we trust this perturbation theory only up to 8%. Without four-phonon scattering, whose calculated rates are unsure once they are so high, the mean width would be 10.3%. The fitted force constants give no imaginary phonon.", "The solution itself came to 0.85 W/(m K), as a mean over directions. That and the figures below may be far off, and count as no values. In our tests, crystals that were too anharmonic mostly came out at 0.4 to 0.9 times their measured conductivities, but CuI at 4 times. The force constants were fitted to the forces in 108 randomly displaced supercells, with Born charges found by perturbation theory with r²SCAN.", "By direction, the solution came to 0.94 W/(m K) in the plane of a and b, and 0.66 along c.", "The heat capacity is 2.77 MJ/(m³ K). In displacements as large as classical thermal motion's, the cubic forces are 27% of the harmonic ones. The strongest bonds set that figure, which says little of a loosely held atom. Over all the modes, most of which carry little heat, the phonons' widths are on average 16.8% of their frequencies, and would be 10.3% without four-phonon scattering. Four-phonon collisions make 30% of the scattering of those that carry the heat.", "Half of the heat is carried by phonons below 92 cm⁻¹, and nine tenths below 367, in a spectrum that reaches 633 and whose widest gap runs from 475 to 515. Half is carried by free paths of over 0.64 nm, in modes that hold 7.0% of the heat capacity. Half is carried by phonons that are faster than 1.7 km/s, and half by those that live longer than 0.40 ps. These medians follow whichever modes still carry the heat, so more scattering can raise them.", "By frequency, in steps of 100 cm⁻¹ from zero, the shares of the heat are 52, 21, 13, 4, 3 and 6%. By branch, counted from the lowest at each wavevector, the first 6 carry 11, 12, 12, 2, 2 and 2%, and the other 33 together 58%.", "These are the 8 modes with the largest shares of the heat on this mesh of 675 wavevectors, each with its number of equivalent wavevectors, its frequency, speed and lifetime, and their joint share: branch 2 at q = (1/5, 0, 0), ×6, 14 cm⁻¹, 2.1 km/s, 9.5 ps, 4.4%; branch 3 at q = (1/5, 0, 0), ×6, 27 cm⁻¹, 3.3 km/s, 3.7 ps, 4.4%; branch 1 at q = (0, 1/5, 1/9), ×6, 14 cm⁻¹, 2.1 km/s, 6.4 ps, 2.6%; branch 3 at q = (0, 0, 1/9), ×2, 18 cm⁻¹, 2.9 km/s, 8.3 ps, 2.1%; branch 1 at q = (1/5, 0, 0), ×6, 12 cm⁻¹, 2.0 km/s, 4.5 ps, 1.9%; branch 3 at q = (0, 1/5, 1/9), ×6, 30 cm⁻¹, 2.9 km/s, 2.1 ps, 1.5%; branch 2 at q = (1/5, 0, 1/9), ×6, 10 cm⁻¹, 1.3 km/s, 5.9 ps, 0.8%; branch 2 at q = (0, 1/5, 1/9), ×6, 22 cm⁻¹, 2.0 km/s, 2.3 ps, 0.8%. The modes nearest Γ also stand for the longer waves that the mesh misses, so their shares, and those of the lowest frequencies, depend on the mesh. The four-phonon rates are sampled at random, so the lifetime and share of a mode that is scattered mostly that way can be far off.", "It would be 19% higher without four-phonon scattering, the same with one isotope of each element, and 1% higher by relaxation times. Tunnelling between modes gives 59% of it, or 0.50 W/(m K), which is left out of the shares of the heat above. Our own correction for the longest sound waves, which phono3py's mesh samples poorly, gives 3% of the conductivity. In grains of 100 nm, whose walls scatter every phonon, it is 0.83 W/(m K), or 98% as much. That includes 0.50 W/(m K) of tunnelling, which was calculated again with the walls' scattering added to the modes' widths. Of the heat in those grains, tunnelling aside, half is carried below 97 cm⁻¹ and nine tenths below 393, and the lowest three branches carry 33%. With tunnelling, the conductivity within such a grain is 0.93 W/(m K) along a, 0.93 along b and 0.65 along c. Tunnelling isn't calculated again for the mean values without four-phonon scattering and with one isotope of each element, but is held at 0.50 W/(m K).", "By the fitted force constants, the lowest optical mode at Γ is 51 cm⁻¹, moving the atoms mostly perpendicular to c, with 100% of its kinetic energy on Ag; and the lowest mode of the waves that double the cell, at q = (1/2, 0, 1/2), is 21 cm⁻¹, moving the atoms mostly perpendicular to c, with 79% of its kinetic energy on Ag and 13% on Te. Under 40 cm⁻¹ the fit can be off by tens of cm⁻¹, and can hide a weak instability. A mode can be low because its atoms are heavy, so these shares needn't show which atom is held most loosely.", "At 600 K its phonons are strongly damped. Heat then also shifts their frequencies, which is left out, and can change the value by a third or more.", "A separate calculation of its harmonic spectrum, by frozen waves, found no imaginary mode at its own wavevectors.", "The remaining notes are on the crystal's structure and ground state.", "The crystal's relaxation moved far from the starting structure."]}, "run_times": {"this_property": ["Drawing of randomly displaced supercells: 2 s on 4 vCPUs (AMD EPYC).", "r²SCAN single point, 112 runs: from 16 s (52 atoms, 16 k-points) to 99 s (65 atoms, 72 k-points) on 16 vCPUs (AMD EPYC), summing to 62 min.", "r²SCAN DFPT permittivity and Born charges with their ground state (13 atoms, 5×5×5 k-mesh, further k-points of its own for the field's response): 44 s on 16 vCPUs (AMD EPYC).", "phono3py and FourPhonon, phonon Boltzmann transport with three-phonon scattering and randomly sampled four-phonon processes, after a fit of force constants to given forces (13 atoms, 675 three-phonon q-points): 4.2 min on 16 vCPUs (AMD EPYC).", "Together these used 18 vCPU-hours."]}}